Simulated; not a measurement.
{"material": "amorphous La₀.₈Dy₀.₂O₁.₅ on GaN", "family": "amorphous insulators on GaN and silicon carbide", "design": {"channel": "GaN", "host": "La", "guest": "Dy", "share": 0.2, "nitrogen": 0}, "what": "one periodic stack of amorphous La₀.₈Dy₀.₂O₁.₅ and GaN(0001), with two interfaces", "formula": "Dy8Ga120La32H18N120O69", "method": "Quenched from the melt with the learned potential PET-MAD, and partly relaxed in r²SCAN (our DFT code) with the channel's inner planes held. The barriers use this stack's line-up, HSE06 edges for the channel, and dielectric-dependent PBE0 edges for the vibrating glass. The channel is two mirrored halves, whose backs are capped with hydrogen and face each other across a gap.", "check_against_measurements": {"summary": "Barriers for holes were compared with 18 photoemission values from three groups, mostly of simple oxides on GaN. A change of insulator within one group's values was 0.63 eV off, against 1.03 eV for predicting no change, but among the metal oxides alone it was hardly better than predicting no change. Barriers for electrons failed the same check (1.6 eV off, no better than no change), and oxynitrides, the interface's own dipole and the other properties are unchecked.", "properties": {"barrier for holes": {"bar": "missed, with an error in a change of 0.63 eV, where 0.5 was allowed and predicting no change gives 1.03", "least_change_taken_as_resolved": "0.65 eV"}}, "failed": {"barrier for electrons": "an error in a change of 1.63 eV, against a bar of 0.50 and 1.60 for predicting no change"}}, "known_limit": "Against 12 measured cases on GaN and SiC, ten of this method's conduction edges were within about 0.8 eV, as often high as low. MgO's was about 3 eV too low, and that of an oxide of Al and Ti 1.5 eV too high. So a change in the barrier for electrons between insulators was no better than predicting none. Where our DFT code holds a lanthanide's 4f shell in the core, it uses pslibrary's PAW files with an added f projector. That projector was set by agreement with VASP, so a repeat in VASP isn't wholly independent.", "caveats": ["The learned potential treated Dy as Y. DFT has Dy with its 4f shell in the core, so the edges leave out any 4f levels.", "By our own rule, a cell is partly crystallised if its cations' strongest Bragg peak is over half a perfect crystal's. Glassy ones have 0.15 to 0.4 of it, and some lie between.", "The hybrid's gaps of these glasses can miss those of real films by about 2 eV either way. Silica's is 9.9 eV against a measured 8.9 (Afanas'ev and Stesmans, 2000), and MgO's barriers on GaN are 2.3 eV for holes and 0.1 for electrons, against a measured 1.2 and 2.8 (Supardan and colleagues, 2019)."], "against_photoemission": "This very pair wasn't compared. In the check's La₂O₃ on GaN, the barrier for holes is 0.97 eV below one group's measured value. This design may miss by another amount.", "quench_ps": 13.8, "partly_crystallised": false, "strongest_bragg_peak_of_the_cations": 0.264, "barriers_ev": {"electrons": 1.671, "holes": 0.161}, "r2scan_gap_at_one_k_point_ev": 1.955, "largest_force_left_ev_angstrom": 0.122, "structure_from_learned_potential": {"lattice_angstrom": [[9.567, 5.524, 0.0], [-9.567, 5.524, 0.0], [0.0, 0.0, 48.612]], "sites_fractional": [["Ga", 0.0026, 0.4957, 0.5766], ["Ga", 0.1612, 0.8233, 0.5752], ["Ga", 0.997, 0.9946, 0.5779], ["Ga", 0.1684, 0.333, 0.5777], ["Ga", 0.3318, 0.6651, 0.579], ["Ga", 0.3303, 0.1652, 0.5676], ["Ga", 0.4993, 0.5, 0.5816], ["Ga", 0.6656, 0.8352, 0.5804], ["Ga", 0.4934, 0.0042, 0.5784], ["Ga", 0.6639, 0.3303, 0.5659], ["Ga", 0.8286, 0.6588, 0.5774], ["Ga", 0.8266, 0.1684, 0.5776], ["N", 0.1665, 0.6604, 0.5628], ["N", 0.3274, 0.9968, 0.5624], ["N", 0.1622, 0.163, 0.5633], ["N", 0.3354, 0.4997, 0.5649], ["N", 0.4988, 0.8371, 0.5659], ["N", 0.4977, 0.3346, 0.5631], ["N", 0.6632, 0.666, 0.5656], ["N", 0.8317, 0.0011, 0.5654], ["N", 0.6602, 0.1616, 0.5622], ["N", 0.8335, 0.4963, 0.5625], ["N", 0.9945, 0.8272, 0.5639], ["N", 0.9991, 0.3278, 0.5638], ["Ga", 0.1676, 0.6654, 0.5234], ["Ga", 0.3331, 0.9972, 0.5223], ["Ga", 0.1627, 0.1662, 0.5227], ["Ga", 0.3339, 0.5006, 0.5248], ["Ga", 0.5, 0.8329, 0.5251], ["Ga", 0.4991, 0.3362, 0.5216], ["Ga", 0.6657, 0.6672, 0.525], ["Ga", 0.8324, 0.9993, 0.5247], ["Ga", 0.6663, 0.1626, 0.5221], ["Ga", 0.8372, 0.5034, 0.5223], ["Ga", 0.9992, 0.8329, 0.5238], ["Ga", 1.0, 0.3325, 0.5239], ["N", 0.0, 0.5, 0.5106], ["N", 0.1667, 0.8333, 0.5106], ["N", 0.0, 0.0, 0.5106], ["N", 0.1667, 0.3333, 0.5106], ["N", 0.3333, 0.6667, 0.5106], ["N", 0.3333, 0.1667, 0.5106], ["N", 0.5, 0.5, 0.5106], ["N", 0.6667, 0.8333, 0.5106], ["N", 0.5, 0.0, 0.5106], ["N", 0.6667, 0.3333, 0.5106], ["N", 0.8333, 0.6667, 0.5106], ["N", 0.8333, 0.1667, 0.5106], ["Ga", 0.0, 0.5, 0.4703], ["Ga", 0.1667, 0.8333, 0.4703], ["Ga", 0.0, 0.0, 0.4703], ["Ga", 0.1667, 0.3333, 0.4703], ["Ga", 0.3333, 0.6667, 0.4703], ["Ga", 0.3333, 0.1667, 0.4703], ["Ga", 0.5, 0.5, 0.4703], ["Ga", 0.6667, 0.8333, 0.4703], ["Ga", 0.5, 0.0, 0.4703], ["Ga", 0.6667, 0.3333, 0.4703], ["Ga", 0.8333, 0.6667, 0.4703], ["Ga", 0.8333, 0.1667, 0.4703], ["N", 0.1667, 0.6667, 0.4572], ["N", 0.3333, 1.0, 0.4572], ["N", 0.1667, 0.1667, 0.4572], ["N", 0.3333, 0.5, 0.4572], ["N", 0.5, 0.8333, 0.4572], ["N", 0.5, 0.3333, 0.4572], ["N", 0.6667, 0.6667, 0.4572], ["N", 0.8333, 1.0, 0.4572], ["N", 0.6667, 0.1667, 0.4572], ["N", 0.8333, 0.5, 0.4572], ["N", 0.0, 0.8333, 0.4572], ["N", 1.0, 0.3333, 0.4572], ["Ga", 0.1667, 0.6667, 0.4169], ["Ga", 0.3333, 1.0, 0.4169], ["Ga", 0.1667, 0.1667, 0.4169], ["Ga", 0.3333, 0.5, 0.4169], ["Ga", 0.5, 0.8333, 0.4169], ["Ga", 0.5, 0.3333, 0.4169], ["Ga", 0.6667, 0.6667, 0.4169], ["Ga", 0.8333, 1.0, 0.4169], ["Ga", 0.6667, 0.1667, 0.4169], ["Ga", 0.8333, 0.5, 0.4169], ["Ga", 0.0, 0.8333, 0.4169], ["Ga", 1.0, 0.3333, 0.4169], ["N", 0.0, 0.5, 0.4037], ["N", 0.1667, 0.8333, 0.4037], ["N", 0.0, 0.0, 0.4037], ["N", 0.1667, 0.3333, 0.4037], ["N", 0.3333, 0.6667, 0.4037], ["N", 0.3333, 0.1667, 0.4037], ["N", 0.5, 0.5, 0.4037], ["N", 0.6667, 0.8333, 0.4037], ["N", 0.5, 0.0, 0.4037], ["N", 0.6667, 0.3333, 0.4037], ["N", 0.8333, 0.6667, 0.4037], ["N", 0.8333, 0.1667, 0.4037], ["Ga", 0.0, 0.5, 0.3635], ["Ga", 0.1667, 0.8333, 0.3635], ["Ga", 0.0, 0.0, 0.3635], ["Ga", 0.1667, 0.3333, 0.3635], ["Ga", 0.3333, 0.6667, 0.3635], ["Ga", 0.3333, 0.1667, 0.3635], ["Ga", 0.5, 0.5, 0.3635], ["Ga", 0.6667, 0.8333, 0.3635], ["Ga", 0.5, 0.0, 0.3635], ["Ga", 0.6667, 0.3333, 0.3635], ["Ga", 0.8333, 0.6667, 0.3635], ["Ga", 0.8333, 0.1667, 0.3635], ["N", 0.1667, 0.6667, 0.3503], ["N", 0.3333, 1.0, 0.3503], ["N", 0.1667, 0.1667, 0.3503], ["N", 0.3333, 0.5, 0.3503], ["N", 0.5, 0.8333, 0.3503], ["N", 0.5, 0.3333, 0.3503], ["N", 0.6667, 0.6667, 0.3503], ["N", 0.8333, 1.0, 0.3503], ["N", 0.6667, 0.1667, 0.3503], ["N", 0.8333, 0.5, 0.3503], ["N", 0.0, 0.8333, 0.3503], ["N", 1.0, 0.3333, 0.3503], ["H", 0.3333, 1.0, 0.3293], ["H", 0.1667, 0.1667, 0.3293], ["H", 0.3333, 0.5, 0.3293], ["H", 0.5, 0.8333, 0.3293], ["H", 0.6667, 0.6667, 0.3293], ["H", 0.6667, 0.1667, 0.3293], ["H", 0.8333, 0.5, 0.3293], ["H", 0.0, 0.8333, 0.3293], ["H", 1.0, 0.3333, 0.3293], ["Ga", 0.0048, 0.4987, 0.9978], ["Ga", 0.1726, 0.8296, 0.0005], ["Ga", 0.9993, 0.0104, 0.0016], ["Ga", 0.168, 0.3319, 0.0103], ["Ga", 0.3346, 0.6634, 0.9979], ["Ga", 0.3337, 0.1673, 0.0005], ["Ga", 0.5053, 0.4991, 0.001], ["Ga", 0.667, 0.8369, 0.9979], ["Ga", 0.4991, 0.9992, 0.9949], ["Ga", 0.6716, 0.3395, 0.9986], ["Ga", 0.8416, 0.6687, 0.999], ["Ga", 0.8315, 0.1664, 0.008], ["N", 0.1687, 0.6612, 0.0132], ["N", 0.3372, 0.0011, 0.0125], ["N", 0.1696, 0.1666, 0.0159], ["N", 0.3365, 0.4996, 0.014], ["N", 0.4992, 0.8339, 0.0112], ["N", 0.5029, 0.3318, 0.0136], ["N", 0.6724, 0.6711, 0.0121], ["N", 0.8296, 0.9989, 0.0148], ["N", 0.6646, 0.1674, 0.012], ["N", 0.8397, 0.5018, 0.0129], ["N", 0.0051, 0.8408, 0.0119], ["N", 0.0003, 0.332, 0.0148], ["Ga", 0.1671, 0.6658, 0.053], ["Ga", 0.3344, 0.9998, 0.0527], ["Ga", 0.1676, 0.1642, 0.0555], ["Ga", 0.337, 0.5036, 0.0546], ["Ga", 0.5, 0.8343, 0.052], ["Ga", 0.5005, 0.333, 0.0534], ["Ga", 0.6685, 0.6681, 0.0527], ["Ga", 0.8322, 0.9975, 0.0548], ["Ga", 0.6627, 0.1663, 0.0534], ["Ga", 0.834, 0.5004, 0.0528], ["Ga", 0.0008, 0.8334, 0.0529], ["Ga", 0.9992, 0.3352, 0.0556], ["N", 0.0, 0.5, 0.0666], ["N", 0.1667, 0.8333, 0.0666], ["N", 0.0, 0.0, 0.0666], ["N", 0.1667, 0.3333, 0.0666], ["N", 0.3333, 0.6667, 0.0666], ["N", 0.3333, 0.1667, 0.0666], ["N", 0.5, 0.5, 0.0666], ["N", 0.6667, 0.8333, 0.0666], ["N", 0.5, 0.0, 0.0666], ["N", 0.6667, 0.3333, 0.0666], ["N", 0.8333, 0.6667, 0.0666], ["N", 0.8333, 0.1667, 0.0666], ["Ga", 0.0, 0.5, 0.1069], ["Ga", 0.1667, 0.8333, 0.1069], ["Ga", 0.0, 0.0, 0.1069], ["Ga", 0.1667, 0.3333, 0.1069], ["Ga", 0.3333, 0.6667, 0.1069], ["Ga", 0.3333, 0.1667, 0.1069], ["Ga", 0.5, 0.5, 0.1069], ["Ga", 0.6667, 0.8333, 0.1069], ["Ga", 0.5, 0.0, 0.1069], ["Ga", 0.6667, 0.3333, 0.1069], ["Ga", 0.8333, 0.6667, 0.1069], ["Ga", 0.8333, 0.1667, 0.1069], ["N", 0.1667, 0.6667, 0.12], ["N", 0.3333, 1.0, 0.12], ["N", 0.1667, 0.1667, 0.12], ["N", 0.3333, 0.5, 0.12], ["N", 0.5, 0.8333, 0.12], ["N", 0.5, 0.3333, 0.12], ["N", 0.6667, 0.6667, 0.12], ["N", 0.8333, 1.0, 0.12], ["N", 0.6667, 0.1667, 0.12], ["N", 0.8333, 0.5, 0.12], ["N", 0.0, 0.8333, 0.12], ["N", 1.0, 0.3333, 0.12], ["Ga", 0.1667, 0.6667, 0.1603], ["Ga", 0.3333, 1.0, 0.1603], ["Ga", 0.1667, 0.1667, 0.1603], ["Ga", 0.3333, 0.5, 0.1603], ["Ga", 0.5, 0.8333, 0.1603], ["Ga", 0.5, 0.3333, 0.1603], ["Ga", 0.6667, 0.6667, 0.1603], ["Ga", 0.8333, 1.0, 0.1603], ["Ga", 0.6667, 0.1667, 0.1603], ["Ga", 0.8333, 0.5, 0.1603], ["Ga", 0.0, 0.8333, 0.1603], ["Ga", 1.0, 0.3333, 0.1603], ["N", 0.0, 0.5, 0.1734], ["N", 0.1667, 0.8333, 0.1734], ["N", 0.0, 0.0, 0.1734], ["N", 0.1667, 0.3333, 0.1734], ["N", 0.3333, 0.6667, 0.1734], ["N", 0.3333, 0.1667, 0.1734], ["N", 0.5, 0.5, 0.1734], ["N", 0.6667, 0.8333, 0.1734], ["N", 0.5, 0.0, 0.1734], ["N", 0.6667, 0.3333, 0.1734], ["N", 0.8333, 0.6667, 0.1734], ["N", 0.8333, 0.1667, 0.1734], ["Ga", 0.0, 0.5, 0.2137], ["Ga", 0.1667, 0.8333, 0.2137], ["Ga", 0.0, 0.0, 0.2137], ["Ga", 0.1667, 0.3333, 0.2137], ["Ga", 0.3333, 0.6667, 0.2137], ["Ga", 0.3333, 0.1667, 0.2137], ["Ga", 0.5, 0.5, 0.2137], ["Ga", 0.6667, 0.8333, 0.2137], ["Ga", 0.5, 0.0, 0.2137], ["Ga", 0.6667, 0.3333, 0.2137], ["Ga", 0.8333, 0.6667, 0.2137], ["Ga", 0.8333, 0.1667, 0.2137], ["N", 0.1667, 0.6667, 0.2269], ["N", 0.3333, 1.0, 0.2269], ["N", 0.1667, 0.1667, 0.2269], ["N", 0.3333, 0.5, 0.2269], ["N", 0.5, 0.8333, 0.2269], ["N", 0.5, 0.3333, 0.2269], ["N", 0.6667, 0.6667, 0.2269], ["N", 0.8333, 1.0, 0.2269], ["N", 0.6667, 0.1667, 0.2269], ["N", 0.8333, 0.5, 0.2269], ["N", 0.0, 0.8333, 0.2269], ["N", 1.0, 0.3333, 0.2269], ["H", 0.3333, 1.0, 0.2479], ["H", 0.1667, 0.1667, 0.2479], ["H", 0.3333, 0.5, 0.2479], ["H", 0.5, 0.8333, 0.2479], ["H", 0.6667, 0.6667, 0.2479], ["H", 0.6667, 0.1667, 0.2479], ["H", 0.8333, 0.5, 0.2479], ["H", 0.0, 0.8333, 0.2479], ["H", 1.0, 0.3333, 0.2479], ["O", 0.6758, 0.3517, 0.9611], ["La", 0.3216, 0.7949, 0.7103], ["O", 0.013, 0.3801, 0.8521], ["O", 0.9927, 0.262, 0.7937], ["O", 0.6377, 0.6795, 0.853], ["O", 0.0508, 0.5923, 0.9076], ["O", 0.3691, 0.6389, 0.8198], ["La", 0.2988, 0.0797, 0.7664], ["Dy", 0.9794, 0.0799, 0.7708], ["O", 0.0086, 0.9922, 0.6156], ["La", 0.2677, 0.3901, 0.8076], ["La", 0.591, 0.4408, 0.8681], ["La", 0.2474, 0.1858, 0.8824], ["O", 0.1797, 0.8134, 0.9632], ["O", 0.628, 0.3279, 0.6728], ["O", 0.8859, 0.9517, 0.8093], ["O", 0.3555, 0.3909, 0.6959], ["O", 0.85, 0.4851, 0.751], ["O", 0.5529, 0.8867, 0.7783], ["O", 0.3368, 0.6646, 0.6168], ["O", 0.0646, 0.7286, 0.7182], ["La", 0.7698, 0.9027, 0.7138], ["O", 0.0834, 0.0215, 0.7353], ["La", 0.0378, 0.4321, 0.7595], ["O", 0.5028, 0.0189, 0.9575], ["O", 0.5077, 0.1969, 0.8695], ["O", 0.0834, 0.5716, 0.7961], ["La", 0.4836, 0.1955, 0.9357], ["La", 0.7565, 0.3841, 0.6317], ["O", 0.5694, 0.4092, 0.732], ["La", 0.3326, 0.4742, 0.6483], ["O", 0.9853, 0.7459, 0.8449], ["La", 0.4149, 0.514, 0.7366], ["O", 0.5007, 0.4938, 0.9637], ["O", 0.272, 0.5302, 0.9051], ["O", 0.872, 0.1378, 0.7368], ["O", 0.8579, 0.6674, 0.961], ["La", 0.8606, 0.8209, 0.8744], ["La", 0.0963, 0.943, 0.9437], ["Dy", 0.9434, 0.7345, 0.7578], ["La", 0.9329, 0.5303, 0.8312], ["O", 0.1875, 0.8206, 0.6115], ["O", 0.346, 0.6748, 0.6724], ["O", 0.1991, 0.3399, 0.7488], ["O", 0.2184, 0.1094, 0.6783], ["O", 0.6962, 0.8654, 0.9608], ["O", 0.0082, 0.0751, 0.9663], ["La", 0.3109, 0.7691, 0.7924], ["La", 0.1102, 0.2253, 0.7048], ["O", 0.8148, 0.7291, 0.6944], ["O", 0.1285, 0.8561, 0.7796], ["La", 0.6772, 0.6686, 0.9385], ["O", 0.8153, 0.272, 0.9114], ["O", 0.5486, 0.1947, 0.779], ["O", 0.6744, 0.8477, 0.6186], ["La", 0.6152, 0.0584, 0.8854], ["La", 0.8594, 0.0704, 0.9321], ["Dy", 0.0996, 0.9385, 0.8213], ["La", 0.2855, 0.3993, 0.9422], ["O", 0.1737, 0.3122, 0.6147], ["O", 0.9899, 0.485, 0.6136], ["O", 0.2767, 0.6319, 0.7491], ["O", 0.7525, 0.5777, 0.9012], ["La", 0.9033, 0.1365, 0.839], ["O", 0.1799, 0.1469, 0.7959], ["O", 0.3319, 0.6263, 0.9612], ["La", 0.2463, 0.019, 0.6354], ["O", 0.9047, 0.5049, 0.6652], ["O", 0.4303, 0.3667, 0.9095], ["O", 0.0036, 0.4577, 0.9618], ["O", 0.3573, 0.3858, 0.8496], ["O", 0.4845, 0.4934, 0.7823], ["La", 0.1198, 0.6491, 0.6457], ["O", 0.8153, 0.6164, 0.6139], ["O", 0.9217, 0.0133, 0.6771], ["O", 0.5663, 0.9018, 0.7128], ["Dy", 0.8654, 0.4893, 0.9351], ["O", 0.3254, 0.9908, 0.8152], ["La", 0.8317, 0.7863, 0.6424], ["O", 0.0913, 0.2312, 0.9121], ["Dy", 0.0401, 0.3969, 0.8958], ["O", 0.7975, 0.1913, 0.6142], ["O", 0.4954, 0.466, 0.618], ["O", 0.4762, 0.0409, 0.6145], ["Dy", 0.5383, 0.1581, 0.8252], ["O", 0.7962, 0.0117, 0.8824], ["La", 0.2745, 0.737, 0.9279], ["La", 0.6265, 0.0678, 0.7506], ["O", 0.4464, 0.8304, 0.8907], ["O", 0.098, 0.3456, 0.6685], ["La", 0.4878, 0.872, 0.6417], ["O", 0.3067, 0.1724, 0.9633], ["O", 0.6689, 0.0803, 0.8388], ["O", 0.808, 0.8384, 0.7564], ["O", 0.7988, 0.6388, 0.7921], ["Dy", 0.6508, 0.4286, 0.7767], ["La", 0.6699, 0.7523, 0.8], ["La", 0.4415, 0.2249, 0.6986], ["O", 0.0478, 0.8233, 0.655], ["Dy", 0.0622, 0.8979, 0.696], ["O", 0.4072, 0.031, 0.73], ["La", 0.7968, 0.5123, 0.7038], ["La", 0.4137, 0.6387, 0.8662], ["O", 0.2644, 0.0282, 0.9111], ["La", 0.9678, 0.1714, 0.6379], ["O", 0.0568, 0.041, 0.8559], ["O", 0.8896, 0.881, 0.9193], ["O", 0.3338, 0.9232, 0.6677], ["O", 0.6847, 0.3901, 0.8246]]}, "structure_after_r2scan": {"lattice_angstrom": [[9.567, 5.524, 0.0], [-9.567, 5.524, 0.0], [0.0, 0.0, 48.612]], "sites_fractional": [["Ga", 0.0012, 0.4944, 0.5773], ["Ga", 0.1633, 0.8241, 0.5765], ["Ga", 0.9971, 0.9954, 0.5779], ["Ga", 0.1703, 0.3334, 0.5778], ["Ga", 0.3316, 0.6653, 0.579], ["Ga", 0.3316, 0.1653, 0.5685], ["Ga", 0.5001, 0.5015, 0.5816], ["Ga", 0.6643, 0.8359, 0.5809], ["Ga", 0.494, 0.0073, 0.5779], ["Ga", 0.6643, 0.3305, 0.5669], ["Ga", 0.8294, 0.6595, 0.5778], ["Ga", 0.8258, 0.1676, 0.5782], ["N", 0.165, 0.6602, 0.5633], ["N", 0.3264, 0.9962, 0.5621], ["N", 0.1634, 0.163, 0.5632], ["N", 0.3362, 0.5005, 0.5647], ["N", 0.4986, 0.8386, 0.5659], ["N", 0.4983, 0.3352, 0.5631], ["N", 0.6645, 0.6676, 0.5656], ["N", 0.8313, 0.0009, 0.5653], ["N", 0.6621, 0.1632, 0.5619], ["N", 0.8335, 0.4968, 0.5628], ["N", 0.9965, 0.8279, 0.5643], ["N", 0.9995, 0.3274, 0.5641], ["Ga", 0.1673, 0.6655, 0.5239], ["Ga", 0.3325, 0.9971, 0.5225], ["Ga", 0.1631, 0.1663, 0.523], ["Ga", 0.334, 0.5008, 0.5249], ["Ga", 0.5001, 0.8332, 0.5253], ["Ga", 0.4991, 0.3362, 0.5221], ["Ga", 0.666, 0.6676, 0.5253], ["Ga", 0.8322, 0.9994, 0.525], ["Ga", 0.6666, 0.1632, 0.5223], ["Ga", 0.8371, 0.5033, 0.5227], ["Ga", 0.9996, 0.8329, 0.5243], ["Ga", 0.0, 0.3325, 0.5244], ["N", 0.0, 0.5, 0.5106], ["N", 0.1667, 0.8333, 0.5106], ["N", 0.0, 0.0, 0.5106], ["N", 0.1667, 0.3333, 0.5106], ["N", 0.3333, 0.6667, 0.5106], ["N", 0.3333, 0.1667, 0.5106], ["N", 0.5, 0.5, 0.5106], ["N", 0.6667, 0.8333, 0.5106], ["N", 0.5, 0.0, 0.5106], ["N", 0.6667, 0.3333, 0.5106], ["N", 0.8333, 0.6667, 0.5106], ["N", 0.8333, 0.1667, 0.5106], ["Ga", 0.0, 0.5, 0.4703], ["Ga", 0.1667, 0.8333, 0.4703], ["Ga", 0.0, 0.0, 0.4703], ["Ga", 0.1667, 0.3333, 0.4703], ["Ga", 0.3333, 0.6667, 0.4703], ["Ga", 0.3333, 0.1667, 0.4703], ["Ga", 0.5, 0.5, 0.4703], ["Ga", 0.6667, 0.8333, 0.4703], ["Ga", 0.5, 0.0, 0.4703], ["Ga", 0.6667, 0.3333, 0.4703], ["Ga", 0.8333, 0.6667, 0.4703], ["Ga", 0.8333, 0.1667, 0.4703], ["N", 0.1667, 0.6667, 0.4572], ["N", 0.3333, 1.0, 0.4572], ["N", 0.1667, 0.1667, 0.4572], ["N", 0.3333, 0.5, 0.4572], ["N", 0.5, 0.8333, 0.4572], ["N", 0.5, 0.3333, 0.4572], ["N", 0.6667, 0.6667, 0.4572], ["N", 0.8333, 1.0, 0.4572], ["N", 0.6667, 0.1667, 0.4572], ["N", 0.8333, 0.5, 0.4572], ["N", 0.0, 0.8333, 0.4572], ["N", 1.0, 0.3333, 0.4572], ["Ga", 0.1667, 0.6667, 0.4169], ["Ga", 0.3333, 1.0, 0.4169], ["Ga", 0.1667, 0.1667, 0.4169], ["Ga", 0.3333, 0.5, 0.4169], ["Ga", 0.5, 0.8333, 0.4169], ["Ga", 0.5, 0.3333, 0.4169], ["Ga", 0.6667, 0.6667, 0.4169], ["Ga", 0.8333, 1.0, 0.4169], ["Ga", 0.6667, 0.1667, 0.4169], ["Ga", 0.8333, 0.5, 0.4169], ["Ga", 0.0, 0.8333, 0.4169], ["Ga", 1.0, 0.3333, 0.4169], ["N", 0.0, 0.5, 0.4037], ["N", 0.1667, 0.8333, 0.4037], ["N", 0.0, 0.0, 0.4037], ["N", 0.1667, 0.3333, 0.4037], ["N", 0.3333, 0.6667, 0.4037], ["N", 0.3333, 0.1667, 0.4037], ["N", 0.5, 0.5, 0.4037], ["N", 0.6667, 0.8333, 0.4037], ["N", 0.5, 0.0, 0.4037], ["N", 0.6667, 0.3333, 0.4037], ["N", 0.8333, 0.6667, 0.4037], ["N", 0.8333, 0.1667, 0.4037], ["Ga", 0.0, 0.5, 0.3635], ["Ga", 0.1667, 0.8333, 0.3635], ["Ga", 0.0, 0.0, 0.3635], ["Ga", 0.1667, 0.3333, 0.3635], ["Ga", 0.3333, 0.6667, 0.3635], ["Ga", 0.3333, 0.1667, 0.3635], ["Ga", 0.5, 0.5, 0.3635], ["Ga", 0.6667, 0.8333, 0.3635], ["Ga", 0.5, 0.0, 0.3635], ["Ga", 0.6667, 0.3333, 0.3635], ["Ga", 0.8333, 0.6667, 0.3635], ["Ga", 0.8333, 0.1667, 0.3635], ["N", 0.1667, 0.6667, 0.3503], ["N", 0.3333, 1.0, 0.3503], ["N", 0.1667, 0.1667, 0.3503], ["N", 0.3333, 0.5, 0.3503], ["N", 0.5, 0.8333, 0.3503], ["N", 0.5, 0.3333, 0.3503], ["N", 0.6667, 0.6667, 0.3503], ["N", 0.8333, 1.0, 0.3503], ["N", 0.6667, 0.1667, 0.3503], ["N", 0.8333, 0.5, 0.3503], ["N", 0.0, 0.8333, 0.3503], ["N", 1.0, 0.3333, 0.3503], ["H", 0.3333, 1.0, 0.3293], ["H", 0.1667, 0.1667, 0.3293], ["H", 0.3333, 0.5, 0.3293], ["H", 0.5, 0.8333, 0.3293], ["H", 0.6667, 0.6667, 0.3293], ["H", 0.6667, 0.1667, 0.3293], ["H", 0.8333, 0.5, 0.3293], ["H", 0.0, 0.8333, 0.3293], ["H", 1.0, 0.3333, 0.3293], ["Ga", 0.0044, 0.5006, 0.9984], ["Ga", 0.1715, 0.8318, 0.0001], ["Ga", 0.9995, 0.0132, 0.0017], ["Ga", 0.1669, 0.331, 0.0088], ["Ga", 0.3345, 0.6664, 0.9979], ["Ga", 0.3351, 0.1704, 0.0004], ["Ga", 0.5067, 0.5022, 0.0004], ["Ga", 0.6679, 0.8403, 0.9978], ["Ga", 0.498, 0.0014, 0.9949], ["Ga", 0.6725, 0.3412, 0.9984], ["Ga", 0.8404, 0.6708, 0.9989], ["Ga", 0.8331, 0.168, 0.007], ["N", 0.1689, 0.6643, 0.0133], ["N", 0.3365, 0.003, 0.0127], ["N", 0.1708, 0.168, 0.0161], ["N", 0.3356, 0.5002, 0.0134], ["N", 0.4996, 0.8364, 0.0114], ["N", 0.5044, 0.335, 0.0135], ["N", 0.6726, 0.6738, 0.0123], ["N", 0.8302, 0.0009, 0.0152], ["N", 0.6657, 0.1687, 0.0119], ["N", 0.8395, 0.5044, 0.013], ["N", 0.0047, 0.8429, 0.012], ["N", 0.001, 0.3337, 0.015], ["Ga", 0.1672, 0.6663, 0.0529], ["Ga", 0.3343, 0.0001, 0.0525], ["Ga", 0.1678, 0.1649, 0.0553], ["Ga", 0.3364, 0.5031, 0.0539], ["Ga", 0.5001, 0.8347, 0.0518], ["Ga", 0.5007, 0.3335, 0.0531], ["Ga", 0.6685, 0.6686, 0.0525], ["Ga", 0.8321, 0.9979, 0.0546], ["Ga", 0.663, 0.1663, 0.053], ["Ga", 0.8339, 0.5008, 0.0527], ["Ga", 0.0007, 0.8338, 0.0525], ["Ga", 0.9995, 0.3351, 0.0553], ["N", 0.0, 0.5, 0.0666], ["N", 0.1667, 0.8333, 0.0666], ["N", 0.0, 0.0, 0.0666], ["N", 0.1667, 0.3333, 0.0666], ["N", 0.3333, 0.6667, 0.0666], ["N", 0.3333, 0.1667, 0.0666], ["N", 0.5, 0.5, 0.0666], ["N", 0.6667, 0.8333, 0.0666], ["N", 0.5, 0.0, 0.0666], ["N", 0.6667, 0.3333, 0.0666], ["N", 0.8333, 0.6667, 0.0666], ["N", 0.8333, 0.1667, 0.0666], ["Ga", 0.0, 0.5, 0.1069], ["Ga", 0.1667, 0.8333, 0.1069], ["Ga", 0.0, 0.0, 0.1069], ["Ga", 0.1667, 0.3333, 0.1069], ["Ga", 0.3333, 0.6667, 0.1069], ["Ga", 0.3333, 0.1667, 0.1069], ["Ga", 0.5, 0.5, 0.1069], ["Ga", 0.6667, 0.8333, 0.1069], ["Ga", 0.5, 0.0, 0.1069], ["Ga", 0.6667, 0.3333, 0.1069], ["Ga", 0.8333, 0.6667, 0.1069], ["Ga", 0.8333, 0.1667, 0.1069], ["N", 0.1667, 0.6667, 0.12], ["N", 0.3333, 1.0, 0.12], ["N", 0.1667, 0.1667, 0.12], ["N", 0.3333, 0.5, 0.12], ["N", 0.5, 0.8333, 0.12], ["N", 0.5, 0.3333, 0.12], ["N", 0.6667, 0.6667, 0.12], ["N", 0.8333, 1.0, 0.12], ["N", 0.6667, 0.1667, 0.12], ["N", 0.8333, 0.5, 0.12], ["N", 0.0, 0.8333, 0.12], ["N", 1.0, 0.3333, 0.12], ["Ga", 0.1667, 0.6667, 0.1603], ["Ga", 0.3333, 1.0, 0.1603], ["Ga", 0.1667, 0.1667, 0.1603], ["Ga", 0.3333, 0.5, 0.1603], ["Ga", 0.5, 0.8333, 0.1603], ["Ga", 0.5, 0.3333, 0.1603], ["Ga", 0.6667, 0.6667, 0.1603], ["Ga", 0.8333, 1.0, 0.1603], ["Ga", 0.6667, 0.1667, 0.1603], ["Ga", 0.8333, 0.5, 0.1603], ["Ga", 0.0, 0.8333, 0.1603], ["Ga", 1.0, 0.3333, 0.1603], ["N", 0.0, 0.5, 0.1734], ["N", 0.1667, 0.8333, 0.1734], ["N", 0.0, 0.0, 0.1734], ["N", 0.1667, 0.3333, 0.1734], ["N", 0.3333, 0.6667, 0.1734], ["N", 0.3333, 0.1667, 0.1734], ["N", 0.5, 0.5, 0.1734], ["N", 0.6667, 0.8333, 0.1734], ["N", 0.5, 0.0, 0.1734], ["N", 0.6667, 0.3333, 0.1734], ["N", 0.8333, 0.6667, 0.1734], ["N", 0.8333, 0.1667, 0.1734], ["Ga", 0.0, 0.5, 0.2137], ["Ga", 0.1667, 0.8333, 0.2137], ["Ga", 0.0, 0.0, 0.2137], ["Ga", 0.1667, 0.3333, 0.2137], ["Ga", 0.3333, 0.6667, 0.2137], ["Ga", 0.3333, 0.1667, 0.2137], ["Ga", 0.5, 0.5, 0.2137], ["Ga", 0.6667, 0.8333, 0.2137], ["Ga", 0.5, 0.0, 0.2137], ["Ga", 0.6667, 0.3333, 0.2137], ["Ga", 0.8333, 0.6667, 0.2137], ["Ga", 0.8333, 0.1667, 0.2137], ["N", 0.1667, 0.6667, 0.2269], ["N", 0.3333, 1.0, 0.2269], ["N", 0.1667, 0.1667, 0.2269], ["N", 0.3333, 0.5, 0.2269], ["N", 0.5, 0.8333, 0.2269], ["N", 0.5, 0.3333, 0.2269], ["N", 0.6667, 0.6667, 0.2269], ["N", 0.8333, 1.0, 0.2269], ["N", 0.6667, 0.1667, 0.2269], ["N", 0.8333, 0.5, 0.2269], ["N", 0.0, 0.8333, 0.2269], ["N", 1.0, 0.3333, 0.2269], ["H", 0.3333, 1.0, 0.2479], ["H", 0.1667, 0.1667, 0.2479], ["H", 0.3333, 0.5, 0.2479], ["H", 0.5, 0.8333, 0.2479], ["H", 0.6667, 0.6667, 0.2479], ["H", 0.6667, 0.1667, 0.2479], ["H", 0.8333, 0.5, 0.2479], ["H", 0.0, 0.8333, 0.2479], ["H", 1.0, 0.3333, 0.2479], ["O", 0.6777, 0.3525, 0.9612], ["La", 0.3206, 0.8148, 0.7103], ["O", 0.0093, 0.3998, 0.8512], ["O", 0.008, 0.2866, 0.7927], ["O", 0.644, 0.7042, 0.8499], ["O", 0.0559, 0.6034, 0.9092], ["O", 0.3367, 0.6458, 0.8206], ["La", 0.3189, 0.1213, 0.7641], ["Dy", 0.0002, 0.099, 0.7687], ["O", 0.0071, 0.9949, 0.6155], ["La", 0.276, 0.4104, 0.8067], ["La", 0.5944, 0.461, 0.8669], ["La", 0.2552, 0.201, 0.8814], ["O", 0.1734, 0.8162, 0.963], ["O", 0.6199, 0.3407, 0.6727], ["O", 0.8979, 0.9743, 0.807], ["O", 0.3569, 0.4114, 0.6947], ["O", 0.841, 0.4834, 0.7491], ["O", 0.565, 0.895, 0.7795], ["O", 0.337, 0.6647, 0.6164], ["O", 0.0581, 0.7449, 0.7181], ["La", 0.7645, 0.9092, 0.7141], ["O", 0.1343, 0.079, 0.7322], ["La", 0.041, 0.4488, 0.7582], ["O", 0.492, 0.0211, 0.9578], ["O", 0.5144, 0.2161, 0.8706], ["O", 0.0646, 0.6159, 0.7897], ["La", 0.4851, 0.2059, 0.9348], ["La", 0.7466, 0.3831, 0.6329], ["O", 0.551, 0.3994, 0.7331], ["La", 0.3368, 0.4865, 0.6477], ["O", 0.991, 0.7677, 0.8437], ["La", 0.4181, 0.5324, 0.7359], ["O", 0.5092, 0.507, 0.9634], ["O", 0.2805, 0.5502, 0.9038], ["O", 0.8785, 0.1454, 0.737], ["O", 0.8552, 0.6706, 0.9611], ["La", 0.8668, 0.8428, 0.8728], ["La", 0.1014, 0.9566, 0.9435], ["Dy", 0.9682, 0.7318, 0.7608], ["La", 0.9312, 0.5516, 0.8291], ["O", 0.1959, 0.8239, 0.6128], ["O", 0.3354, 0.6965, 0.671], ["O", 0.2052, 0.3605, 0.7488], ["O", 0.208, 0.1257, 0.6754], ["O", 0.7017, 0.8776, 0.9612], ["O", 0.0116, 0.0892, 0.9674], ["La", 0.316, 0.7943, 0.7915], ["La", 0.1148, 0.249, 0.7038], ["O", 0.799, 0.7365, 0.6906], ["O", 0.1515, 0.9, 0.7779], ["La", 0.6838, 0.6841, 0.9373], ["O", 0.825, 0.2884, 0.9118], ["O", 0.5593, 0.2075, 0.7804], ["O", 0.669, 0.8478, 0.6188], ["La", 0.629, 0.0809, 0.8849], ["La", 0.8709, 0.0891, 0.931], ["Dy", 0.116, 0.9623, 0.8204], ["La", 0.2935, 0.4165, 0.9409], ["O", 0.1829, 0.3123, 0.6144], ["O", 0.9845, 0.4782, 0.6141], ["O", 0.2748, 0.6491, 0.7485], ["O", 0.7559, 0.5997, 0.8994], ["La", 0.9128, 0.1587, 0.8368], ["O", 0.1961, 0.1713, 0.7966], ["O", 0.332, 0.6373, 0.9611], ["La", 0.242, 0.0265, 0.6359], ["O", 0.895, 0.5038, 0.6665], ["O", 0.4352, 0.3799, 0.9097], ["O", 0.9979, 0.4542, 0.9628], ["O", 0.3634, 0.4079, 0.8498], ["O", 0.4953, 0.5177, 0.7818], ["La", 0.1095, 0.6431, 0.6465], ["O", 0.8205, 0.6209, 0.6144], ["O", 0.9191, 0.0256, 0.6778], ["O", 0.5601, 0.898, 0.7153], ["Dy", 0.8702, 0.4963, 0.9356], ["O", 0.3318, 0.9958, 0.8195], ["La", 0.8311, 0.7922, 0.6419], ["O", 0.0991, 0.2495, 0.9119], ["Dy", 0.0479, 0.4152, 0.8944], ["O", 0.7935, 0.1853, 0.6147], ["O", 0.5006, 0.4707, 0.6179], ["O", 0.4785, 0.0585, 0.613], ["Dy", 0.5414, 0.1726, 0.8261], ["O", 0.8086, 0.0336, 0.8818], ["La", 0.2845, 0.7558, 0.9275], ["La", 0.6336, 0.0798, 0.752], ["O", 0.4615, 0.8518, 0.8918], ["O", 0.1025, 0.3688, 0.6657], ["La", 0.481, 0.8849, 0.6407], ["O", 0.3099, 0.1828, 0.9634], ["O", 0.6797, 0.104, 0.8386], ["O", 0.8569, 0.8591, 0.7522], ["O", 0.8041, 0.6462, 0.7922], ["Dy", 0.6516, 0.4395, 0.7761], ["La", 0.686, 0.7689, 0.7992], ["La", 0.4285, 0.2184, 0.6969], ["O", 0.056, 0.8336, 0.6576], ["Dy", 0.0468, 0.9131, 0.6972], ["O", 0.4197, 0.0427, 0.7316], ["La", 0.7827, 0.5235, 0.7037], ["La", 0.4186, 0.6622, 0.8647], ["O", 0.2672, 0.0395, 0.911], ["La", 0.9741, 0.1816, 0.6379], ["O", 0.0645, 0.0632, 0.8547], ["O", 0.8981, 0.8981, 0.9189], ["O", 0.3686, 0.9785, 0.6695], ["O", 0.6825, 0.4061, 0.8249]]}, "definitions": "The barrier for holes is the channel's valence edge less the insulator's, and that for electrons is the insulator's conduction edge less the channel's. By our own rule, the glass's valence edge passes over one filled level for every 20 anions, which in oxides usually puts it 0.2 to 0.7 eV under the highest, and with nitrogen can put it further. Its conduction edge passes over up to as many empty levels that are spread over fewer than ten atoms.", "run_times": ["r²SCAN and HSE06 on the channel's crystal in our DFT code (4 atoms): 11 s on 16 vCPUs (Intel Xeon).", "melt, quench and vibrations of the glass with PET-MAD, 6 runs (90 atoms): 1,246 to 1,771 s each on 4 vCPUs (AMD EPYC).", "r²SCAN relaxation of the glass in our DFT code, 6 runs (90 atoms): 284 to 1,079 s each on 16 vCPUs (Intel Xeon).", "levels of the glass in our DFT code, once with HSE06 and twice with dielectric-dependent PBE0, 6 runs (90 atoms): 351 to 621 s each on 16 vCPUs (Intel Xeon).", "melt and quench of the insulator on the channel with PET-MAD, 10 runs (277 atoms): 611 to 4,599 s each on 16 vCPUs (AMD EPYC, Intel Xeon).", "r²SCAN relaxation of the stack in our DFT code, 10 runs (367 atoms): 597 to 1,580 s each on 16 vCPUs (Intel Xeon)."]}